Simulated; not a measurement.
{"formula": "RbSrCeCl6", "space_group": "P-31c", "property": "magnetic ground state among collinear orders", "method": {"name": "r²SCAN+U (U = 1 eV on Ce)", "program": "dft", "known_error": "On oxides and halides of Ce and uranium we have tested it on only two measured magnets, which are too few to give its error."}, "notes": ["The moments are spins alone, and a site's is that within a sphere whose radius is about 0.4 of its atom's shortest bond.", "This is the lowest state found from seven collinear starts.", "The electrons with a U may settle in several states, and this is the lowest that a search found in this cell. The moment on Ce is the spin alone, without the orbital moment, which opposes the spin and is usually larger.", "In our tests on UO₂, CeO₂ and CeF₃, the gap in r²SCAN+U was about 1 to 3 eV too narrow (against the measured gaps in Chen and Kaltsoyannis, J. Phys. Chem. C 126, 11426, 2022; Lukens et al., Chemical Science, 2023; and Itoh et al., Journal of Luminescence, 2009)."], "caution": "Some of these results are doubtful; see the notes after them.", "structure": {"cell": {"a": 7.509, "c": 13.523}, "sites": [["Rb", "2b", 0, 0, 0], ["Sr", "2c", "1/3", "2/3", 0.25], ["Ce", "2d", "2/3", "1/3", 0.25], ["Cl", "12i", 0.0123, 0.3747, 0.6361]], "relaxed_in": "r²SCAN+U (U = 1 eV on Ce)", "starting_structure": "a calculated one from the Alexandria database"}, "values": {"magnetic_order": "ferromagnetic", "kind_of_order_is_decided_in_this_method": false, "net_moment_μB_per_formula_unit": 1.0, "magnetisation_T": 0.035, "site_moments_μB": {"Ce": 0.99}}, "ground_state": {"method": "r²SCAN+U", "program": "dft", "energy_above_hull_meV_per_atom": 49}, "notes_on_the_results": {"notes": ["The magnetic order is undecided, since the lowest states are too close to rank with confidence. One of them has opposed spins and no net moment, and the values are for another. The spins lie 7.5 Å or more apart and hardly couple, so they would be paramagnetic at all but the lowest temperatures."]}}